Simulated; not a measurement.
{"material": "amorphous Si₈₄Ti₁₆ oxide", "nominal_atomic_percent": {"O": 66.67, "Si": 28.0, "Ti": 5.33}, "how_its_cells_were_made": "The learned potential PET-MAD-S 1.6 cooled 6 melts of about 100 atoms (starting temperature 4100 to 4500 K) at 90 to 98 K/ps, with its pressure corrected to DFT's, to 45% of their starting temperature, and then to 300 K in a few ps. VASP, in r²SCAN+rVV10 without spin, then relaxed each glass's atoms and volume at 0 K. Springs kept the hot anions from pairing. So fast a quench leaves more disorder than a real glass has, and the composition may really crystallise or unmix.", "cell": "Number 1 of 6. One cell's values scatter about the glass's.", "atoms_in_the_cell": {"O": 66, "Si": 28, "Ti": 5}, "structure": {"method": "A learned potential's quench, last relaxed in r²SCAN+rVV10 by our DFT code.", "cubic_cell_side_angstrom": 11.477, "positions_angstrom": {"O": [[3.59, 3.32, 4.32], [4.65, 3.09, 1.86], [6.52, 6.49, 6.95], [3.89, 1.97, 6.59], [2.72, 5.74, 9.04], [10.88, 0.79, 8.03], [5.25, 0.75, 0.95], [6.95, 7.83, 10.29], [8.99, 9.65, 3.12], [8.82, 0.15, 1.35], [7.48, 9.84, 8.71], [1.45, 2.72, 5.82], [1.31, 3.45, 11.33], [7.34, 3.57, 7.83], [4.43, 11.04, 7.58], [8.64, 7.37, 1.81], [0.42, 10.21, 9.35], [3.09, 4.46, 6.73], [6.12, 10.18, 11.03], [10.87, 6.5, 6.33], [2.56, 8.05, 10.06], [6.02, 7.46, 2.23], [9.07, 1.76, 6.27], [9.36, 3.85, 2.93], [7.16, 8.93, 6.23], [2.41, 4.32, 2.18], [4.67, 4.1, 8.77], [3.52, 7.7, 2.8], [1.8, 8.89, 1.11], [1.17, 1.13, 10.06], [11.24, 5.23, 4.09], [6.94, 5.8, 0.51], [4.61, 5.4, 3.19], [2.4, 9.99, 6.13], [8.88, 5.06, 5.24], [4.4, 10.46, 4.96], [10.14, 0.4, 10.49], [7.35, 5.44, 3.11], [7.99, 0.46, 3.86], [9.09, 10.7, 6.76], [2.18, 5.92, 0.14], [2.29, 0.67, 4.33], [9.54, 7.36, 4.3], [2.29, 9.85, 3.37], [0.18, 2.69, 3.26], [9.32, 8.28, 7.64], [8.72, 9.7, 11.04], [6.01, 2.91, 11.07], [4.2, 9.86, 1.4], [5.44, 7.41, 4.73], [9.31, 5.77, 8.28], [5.59, 1.59, 8.66], [11.36, 8.01, 11.18], [10.99, 10.28, 0.88], [6.77, 5.33, 9.53], [2.27, 3.13, 8.9], [11.11, 0.44, 5.42], [7.22, 3.18, 4.46], [6.25, 0.91, 6.2], [11.07, 8.14, 2.37], [0.09, 7.29, 8.6], [6.65, 10.38, 2.16], [0.0, 4.81, 1.54], [3.48, 2.1, 11.07], [4.66, 6.5, 10.75], [4.67, 8.5, 6.91]], "Si": [[10.05, 0.52, 6.66], [3.15, 4.37, 8.34], [5.55, 10.65, 1.01], [3.06, 6.55, 10.39], [2.07, 2.43, 10.34], [5.03, 1.03, 7.25], [8.1, 10.91, 2.63], [10.17, 6.04, 4.98], [9.54, 8.16, 2.9], [9.65, 10.88, 0.19], [4.88, 6.98, 3.28], [3.01, 9.08, 2.15], [8.18, 4.35, 3.93], [3.04, 3.11, 5.83], [0.2, 8.83, 1.06], [4.02, 9.92, 6.5], [8.25, 9.44, 7.33], [6.27, 6.41, 10.65], [11.41, 0.28, 9.47], [3.83, 4.03, 2.89], [4.84, 2.23, 0.49], [7.28, 6.51, 1.91], [5.97, 7.8, 6.2], [10.97, 4.12, 2.92], [2.79, 10.65, 4.65], [1.49, 4.65, 0.9], [10.26, 6.97, 7.74], [7.31, 9.4, 10.27]], "Ti": [[7.6, 1.57, 5.22], [0.82, 8.47, 9.71], [0.77, 1.6, 4.62], [7.6, 5.32, 7.88], [6.11, 3.21, 9.25]]}}, "density": {"method": "The volume that VASP's r²SCAN+rVV10 gave after the learned potential's quench.", "known_error": "It was 4% from the measured density (root mean square) in 45 oxide glasses and dense films.", "g_per_cm3": 2.29}, "thermal_conductivity": {"method": "Calculated by the harmonic theory of Allen and Feldman, in r²SCAN+rVV10 without spin, by our plane-wave PAW DFT code. That relaxed the cell's atoms again at its volume, to 0.003 eV/Å, and found its force constants by perturbation theory, at 500 eV and Γ. They were interpolated to 4×4×4 wavevectors, with the long-ranged forces of the Born charges. A mode's diffusivity sums its couplings to the others by the heat flux, and we gave that sum's delta function a Gaussian's standard deviation of 1.4 meV, which is four spacings of the lower half of the modes. The modes have Bose–Einstein statistics, and the structure is frozen at every temperature. Anharmonicity, the long free paths of sound waves, any electrons' heat and a film's interfaces are left out.", "known_error": "It usually reads low, and it failed its check on films. For about 55 bulk oxide glasses at room temperature, it gave a median 0.8 of the measured value, and 0.65 to 1.1 for eight in ten. About a quarter of those were measured as diffusivities, which we multiplied by our own heat capacities. For 19 oxide and nitride films the median was 0.8 too, but that range was 0.5 to 1.6, and it predicted the changes between one laboratory's films no better than assuming none. In–Zn and In–Ga–Zn oxides read 0.45 to 0.75, and no oxide of Hf or Zr could be checked. Other temperatures are nearly unchecked, and the cold values can be much lower still, as Si₃N₄'s was at 100 K.", "at_300_k_w_per_m_k": 0.893, "along_x_y_and_z_at_300_k_w_per_m_k": [0.832, 0.899, 0.947], "by_temperature_w_per_m_k": {"100 K": 0.48, "150 K": 0.643, "200 K": 0.754, "250 K": 0.833, "300 K": 0.893, "400 K": 0.975, "500 K": 1.03, "600 K": 1.06}}, "dielectric_response": {"method": "Perturbation theory in r²SCAN+rVV10 by our DFT code, on a shifted 2×2×2 mesh, with the ions' part from the harmonic modes at Γ. One soft mode can dominate that part in a cell.", "known_error": "These weren't themselves checked against measurements. In 356 oxide cells both constants were a median 2% above those of a method in VASP, whose static constant erred by about 25% against measured oxides. That one was 1.6 to 1.8 times too high for five of nine films with much La or Zr, and only 0.4 to 0.6 of the four highest measured constants, those of Nb₂O₅, SrTa₂O₆, LaLuO₃ and a bismuth borate.", "electronic_dielectric_constant": 2.33, "static_dielectric_constant": 4.32, "mean_born_charges_e": {"O": -1.7, "Si": 3.36, "Ti": 3.65}}, "run_times": ["r²SCAN+rVV10 relaxation, perturbation theory with a field and Allen–Feldman sums in our DFT code (99 atoms): 523 s on 16 vCPUs (AMD EPYC)."]}